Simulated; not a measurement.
{"formula": "Ti4VZn", "space_group": "C2/m", "property": "magnetic moments under pressure", "method": {"name": "r²SCAN, from cells of slightly less and more volume with the shape and atoms relaxed, at 0 K", "program": "dft", "known_error": "In our tests of r²SCAN on three strongly magnetic metals, the net moment's fall with pressure was within 12% of the measured one in two of them, but three times too small in YFe₂, and in 29 crystals whose d ln m/d ln V was 1 or more, another meta-GGA found no magnetic order in half, and typically differed by a factor of two in the rest."}, "notes": ["The remaining notes are on the crystal's structure and ground state.", "r²SCAN can give a metal moments that are too large, or that the real one lacks, and can choose the wrong order."], "structure": {"cell": {"a": 10.763, "b": 3.116, "c": 6.099, "beta": 106.6}, "sites": [["Ti", "4i", 0.3343, 0, 0.1654], ["Ti", "4i", 0.338, 0, 0.6726], ["V", "2a", 0, 0, 0], ["Zn", "2c", 0, 0, 0.5]], "relaxed_in": "r²SCAN", "starting_structure": "a calculated one from the Alexandria database"}, "values": {"log_moment_slope_with_log_volume": 1.34, "hydrostatic_bulk_modulus_GPa": 116}, "ground_state": {"method": "r²SCAN", "program": "dft", "energy_above_hull_meV_per_atom": 17, "magnetic_order": "antiferromagnetic"}, "notes_on_the_results": {"notes": ["With 2% less and more volume (steps of 0.02 in ln V), and the shape and atoms relaxed, in the same magnetic order, the pressure changes by +2.41 and −2.24 GPa, which is a bulk modulus of 116 GPa. Each 1% of volume changes a by 0.40%, b by 0.27% and c by 0.32%, and the angles too.", "The integral of the spin density's size, which is 0.67 μB per atom, changes by −2.58% when squeezed and by +2.78% when stretched, so d ln m/d ln V is 1.34."]}, "run_times": {"this_property": ["r²SCAN relaxation in a fixed cell, 11 runs (12 atoms, 480 k-points, spin-polarised): from 43 s (2 steps) to 3.8 min (3 steps) on 16 vCPUs, summing to 18 min."]}}